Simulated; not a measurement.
{"formula": "Yb2InGe2", "space_group": "P4/mbm", "property": "plasma frequency and Fermi velocity", "method": {"name": "r²SCAN", "program": "The DFT code and BoltzTraP2 26.3.1", "known_error": "In our tests on 28 metals, its plasma frequencies missed the measured ones by 13% in the median and were mostly too high, most of all in the magnets Fe and FeSn, at 1.7 and 2.6 times the measured."}, "notes": ["BoltzTraP2 interpolated the bands from 605 irreducible k-points. The sums over the Fermi surface are at 300 K, without spin–orbit coupling. The plasma frequency is Drude's, unscreened. All electrons are taken to have one mean free path λ, which isn't calculated. Correlations that make electrons heavier are left out.", "The remaining notes are on the crystal's structure and ground state.", "r²SCAN binds trivalent Yb too weakly, by about 0.6 eV for each Yb atom beyond its usual error, and divalent YbCl₂ by 0.4, in our tests against measurement. It also puts Yb's filled 4f levels too high, which narrows the gap of a compound of divalent Yb or closes it."], "caution": "The crystal's structure or ground state is in some doubt; see the notes after the results.", "values": {"plasma_frequency_eV": 2.82, "rms_fermi_velocity_1e5_m_per_s": 2.79, "resistivity_times_mean_free_path_1e-16_ohm_m2": 18.7, "lowest_plasma_frequency_eV": 2.52, "highest_plasma_frequency_eV": 2.96, "resistivity_times_mean_free_path_along_best_axis_1e-16_ohm_m2": 18.1, "resistivity_times_mean_free_path_along_worst_axis_1e-16_ohm_m2": 20.1}, "structure": {"cell": {"a": 7.266, "c": 4.288}, "sites": [["Yb", "4g", 0.1754, 0.6754, 0], ["In", "2b", 0, 0, 0.5], ["Ge", "4h", 0.3781, 0.8781, 0.5]], "relaxed_in": "r²SCAN", "starting_structure": "a measured one from the Crystallography Open Database"}, "ground_state": {"method": "r²SCAN", "program": "dft", "energy_above_hull_meV_per_atom": 0, "magnetic_order": "none"}, "notes_on_the_results": {"notes": ["The plasma frequency is 2.96 eV in the ab plane and 2.52 along c, with a root mean square of 2.82.", "The resistivity times λ is 18.1 × 10⁻¹⁶ Ω m² in the ab plane and 20.1 along c, with a harmonic mean of 18.7.", "The remaining notes are on the crystal's structure and ground state.", "Spin–orbit coupling takes the ground state's density of states at the Fermi level from 0.88 to 2.92 per eV per atom. So large a change may come from a sharp peak, and is then unreliable."]}, "run_times": {"this_property": ["r²SCAN single point with band energies (10 atoms, 192 k-points, bands at 48 k-points): 80 s on 4 vCPUs (Intel Xeon).", "r²SCAN single point with band energies, 6 runs (10 atoms, 192 k-points): from 13 s (bands at 105 k-points) to 75 s (bands at 605 k-points) on 16 vCPUs, summing to 3.0 min.", "BoltzTraP2, band interpolation and Boltzmann transport, 4 runs (10 atoms, 32 bands): from 12 s (48 irreducible k-points) to 27 s (605 irreducible k-points) on 4 vCPUs (AMD EPYC), summing to 77 s.", "Together these used 59 vCPU-minutes."]}}